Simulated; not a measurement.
{"formula": "Sr2Pd4ZnAs3", "space_group": "P-4m2", "property": "orbital make-up of the electronic states", "method": {"name": "r²SCAN, with Löwdin's projections of the states", "program": "our DFT code", "known_error": "In our tests on 61 crystals, our DFT code and VASP agreed within 0.05 eV on a centre and 1 point on a share nine times in ten, but another choice of orbitals often changes a share by 10 to 60% of itself, and typically moves a centre by 0.1 eV, or by 0.3 for an early metal's d and 0.7 for a metal's p."}, "notes": ["Our DFT code projects the states on free atoms' orbitals, made orthogonal by Löwdin's method, and our own script averages over energy, so counts and shares are approximate.", "A shell's centre is the mean energy of the middle 80% of its filled states, over all its element's atoms, and its marks are the means around their 10% and 90% points. Its count includes its share of the bonds, so a formally empty shell has one too.", "In our tests against measurement (in arXiv:1505.05245 and arXiv:2007.11150), r²SCAN put the d states of Zn and Cd 1.6 to 3.2 eV too high.", "Energies are from the Fermi level, and states are counted down to −12 eV, or −17 for Zn 3d, As 4s and As 4p. A shell may have gaps between its marks, so its centre is a mean and needn't be a level. Weight in a distant band can pull a mark far out, and the centre too.", "Densities of states are of both spins, and are converged to about 5%, except beside narrow peaks and in dips. Those at the Fermi level are averaged over about 0.1 eV, so beside a steep edge they take in its tail.", "The rest of the states lies in shells that aren't named, such as most elements' outer s, or in no orbital, as between the atoms. Most metals' empty p shells aren't projected on, so their neighbours' counts and shares take in part of that weight.", "The empty d shell of Sr is projected on for the shares, and not for the counts.", "The d shell of Sr is wide enough to take in part of the neighbours' states, so its weight at the Fermi level can be too high."], "values": {"filled_shells": {"Pd 4d": {"electrons_per_atom": 9.4, "centre_eV": -3.38, "lower_mark_eV": -5.1, "upper_mark_eV": -1.6}, "Zn 3d": {"electrons_per_atom": 10.0, "centre_eV": -7.67, "lower_mark_eV": -7.7, "upper_mark_eV": -7.3}, "As 4s": {"electrons_per_atom": 1.7, "centre_eV": -11.53, "lower_mark_eV": -12.1, "upper_mark_eV": -6.0}, "As 4p": {"electrons_per_atom": 4.0, "centre_eV": -3.56, "lower_mark_eV": -5.6, "upper_mark_eV": -0.6}}, "states_at_the_fermi_level_per_eV_per_atom": 0.47, "mean_states_per_eV_per_atom_in_ranges_from_the_fermi_level": {"−1.5 to 0 eV": 0.52, "−0.3 to 0 eV": 0.46, "0 to 0.3 eV": 0.47, "0 to 1.5 eV": 0.37}, "shares_at_the_fermi_level_percent": {"As 4p": 36, "Pd 4d": 33, "Sr 4d": 16, "As 4s": 3, "the rest": 12}, "states_at_the_fermi_level_per_eV_per_atom_of_its_element": {"Sr 4d": 0.38, "Pd 4d": 0.39, "Zn 3d": 0.007, "As 4s": 0.049, "As 4p": 0.57}}, "structure": {"cell": {"a": 4.392, "c": 10.203}, "sites": [["Sr", "2g", 0, 0.5, 0.2476], ["Pd", "1a", 0, 0, 0], ["Pd", "1b", 0.5, 0.5, 0], ["Pd", "2g", 0, 0.5, 0.6227], ["Zn", "1c", 0.5, 0.5, 0.5], ["As", "1d", 0, 0, 0.5], ["As", "2g", 0, 0.5, 0.8687]], "relaxed_in": "r²SCAN", "starting_structure": "a calculated one from the Alexandria database"}, "ground_state": {"method": "r²SCAN", "program": "our DFT code", "energy_above_hull_meV_per_atom": 67, "magnetic_order": "none"}, "notes_on_the_results": {"notes": ["Within 1.5 eV of the Fermi level the density of states, per eV and atom and averaged over about 0.1 eV, is highest (0.72) at −0.80 eV. Within 1.5 eV of the Fermi level it is lowest (0.26) at the upper end of that range."]}, "run_times": {"this_property": ["Our DFT code, r²SCAN single point with density of states, 2 runs (10 atoms, 256 k-points, 1,575-point k-mesh for the density of states): 33 to 36 s each on 16 vCPUs (AMD EPYC).", "Of these, the runs added for the analysis of the shells (methods run: r²SCAN) used 9.6 vCPU-minutes.", "Of these, the runs added for the analysis of the Fermi level (methods run: r²SCAN) used 8.8 vCPU-minutes.", "A calculation may also rest on runs that weren't added for it."]}}